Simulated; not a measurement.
{"formula": "Cu6GaGe", "space_group": "Pmm2", "property": "optical response and colour of a metal", "method": {"name": "r²SCAN", "program": "dft", "known_error": "In our tests on 21 metals, its reflectance near 633 nm missed the measured one by 4 percentage points in the median, but by 19 to 28 in copper, TiN and AuAl₂, and in an earlier test by 38 in VN."}, "notes": ["The spectrum is that of independent particles, without local fields or spin–orbit coupling. The free electrons' damping isn't calculated, but taken as 0.1 eV. The transitions between bands are smeared by 0.1 eV, and their lifetimes, which would smooth peaks and dips, are left out.", "A reflectance is a flat surface's at normal incidence, and the colour is that of its mirror reflection in daylight. They and ε are means over polarisations. The film is free-standing and has that mean ε, and the sunlight is AM1.5G. The sphere is far smaller than the wavelength, and a value for a range is a mean over photon energy. The dip is the lowest clear local minimum from 390 to 750 nm, and its place is only rough.", "r²SCAN puts the filled d bands of Cu too high, so any transitions from them begin too low, in a true metal by some tenths of an eV.", "The lowest plasmon is taken as the first energy at which ε₁ rises through zero with an ε₂ under 2, or under 5 if that zero is sharp. The strongest peak of energy loss can lie far higher. Over 8 eV ε₁ often grazes zero, so the plasmon can be many eV wide, and another zero could have counted. Its energy hasn't been tested against measurement."], "caution": "The crystal's structure or ground state is in some doubt; see the notes after the results.", "structure": {"cell": {"a": 4.177, "b": 5.202, "c": 4.509}, "sites": [["Cu", "1a", 0, 0, 0], ["Cu", "1d", 0.5, 0.5, 0.3314], ["Cu", "2g", 0, 0.249, 0.5004], ["Cu", "2h", 0.5, 0.2515, 0.8294], ["Ga", "1b", 0, 0.5, 0.9906], ["Ge", "1c", 0.5, 0, 0.334]], "relaxed_in": "r²SCAN", "starting_structure": "a guess, made by putting other elements into another crystal's structure, and relaxing or resizing it with learned potentials"}, "values": {"unscreened_plasma_energy_of_free_electrons_eV": 7.39, "least_unscreened_plasma_energy_over_polarisations_eV": 6.81, "polarisation_of_plasmon_and_onset": "along a", "lowest_plasmon_eV": 15.32, "interband_onset_eV": null, "reflectance_percent": {"450 nm": 56, "550 nm": 42, "633 nm": 67, "650 nm": 71}, "permittivity_at_633_nm": {"ε1": -7.5, "ε2": 6.8}, "dip_in_reflectance": {"wavelength_nm": 540, "reflectance_percent": 42}, "interband_ε2": {"0.5 eV": 101, "0.75 eV": 45, "1 eV": 21, "1.25 eV": 11, "1.5 eV": 6.9, "2 eV": 6.3, "3 eV": 13, "5 eV": 7.8}, "plasmonic_quality_−ε1/ε2_at_633_nm": 1.1, "colour_CIELAB": {"L*": 75, "a*": 16, "b*": -7, "C*": 17}, "sunlight_absorbed_by_an_opaque_piece_percent": 26, "daylight_through_a_10_nm_film_percent": 41, "width_of_hyperbolic_range_eV": 0.0, "absorption_of_a_small_sphere_in_water_um2_per_um3": {"400 to 700 nm": 21, "700 to 1350 nm": 2.2}, "mean_interband_ε2_from_800_to_2500_nm": 31}, "ground_state": {"method": "r²SCAN", "program": "dft", "energy_above_hull_meV_per_atom": 12, "magnetic_order": "none"}, "notes_on_the_results": {"notes": ["The free electrons' plasma energy is 7.39 eV (8.2 along a, 7.0 along b and 6.8 along c). The plasmon is given for light polarised along a, where the crystal conducts best. With the transitions between bands, the lowest plasmon lies at 15.32 eV, where that polarisation's ε₁ rises through zero and ε₂, with the free electrons' part, is 1.1.", "Up to 8 eV, the mean ε₂ of the transitions between bands has a local peak of 17 at 2.6 eV. For light polarised along a, the ε₂ of the transitions between bands is already over 1 at 0.3 eV, the lowest energy that is looked at, so no onset is given. A clear window, in which it stays under 1 just above the plasmon, is looked for only where the plasmon lies under 5 eV.", "At 633 nm, by axis, ε is −6.7 + 7.9i along a, −7.5 + 4.6i along b and −8.4 + 8.0i along c. Depending on the polarisation, it reflects 62% along a, 72% along b and 66% along c, a contrast of 10 points.", "Between 0.5 and 5 eV, a small sphere of it in water absorbs with its most prominent peak at 2.08 eV, where its cross-section for each volume is 31 μm² per μm³ and ε is −3.5 + 5.2i for the polarisation that absorbs most. By 5 eV that cross-section has risen further, to 65. The sphere's plasmon needs ε₁ near −3.5 and a small ε₂.", "From 2.20 eV to 2.57 eV, ε₁ is negative for one polarisation and positive for another. But to count as hyperbolic it has to be larger in size than ε₂ in both, and no such range is 0.05 eV wide. Within that stretch it comes nearest at 2.24 eV, where ε is −2.0 + 11i along a, 1.3 + 7.4i along b and −1.4 + 10i along c.", "The remaining notes are on the crystal's structure and ground state.", "Learned potentials relaxed some other structures of this formula and put them higher, and DFT didn't calculate them, so one may still be lower."]}, "run_times": {"this_property": ["r²SCAN single point with independent-particle optics (8 atoms, 588 k-points, 294-point k-mesh for the optics, 104 bands, k·p interpolation between the k-points): 68 s on 4 vCPUs (AMD EPYC)."]}}